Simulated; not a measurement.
{"formula": "InRhF6", "space_group": "C2/m", "property": "band gap", "method": {"name": "HSE06, without phonons or spin–orbit coupling, but for the values that name the coupling", "program": "dft", "known_error": "In our tests on 13 compounds of Ru, Rh or Os without moments, to which it gave under 2.3 eV, HSE06's gap was always wider than the measured one, by 0.35 eV on average."}, "notes": ["If this gap lies between the filled and the empty d levels of Rh, excitations within that shell can absorb light far below it.", "HSE06's band edges were sought on its k-mesh, at points where the ground state's bands lie at or near their edges, and where its own levels pointed to a narrower gap. So a place that symmetry doesn't fix is usually taken from those bands, and is only rough.", "Coordinates of k are in the reciprocal axes of the conventional cell."], "values": {"band_gap_eV": 4.01, "gap_type": "indirect", "valence_top_at": "Γ", "conduction_bottom_at": "near k = (0.48, 0, −0.46)", "least_direct_gap_eV": 4.06, "least_direct_gap_at": "near k = (0.47, 0, −0.48)", "band_gap_with_spin_orbit_eV": 3.98}, "structure": {"cell": {"a": 5.138, "b": 8.075, "c": 5.105, "beta": 102.98}, "sites": [["In", "2a", 0, 0, 0], ["Rh", "2d", 0, 0.5, 0.5], ["F", "4i", 0.2292, 0, 0.718], ["F", "8j", 0.2223, 0.3422, 0.7536]], "relaxed_in": "r²SCAN+rVV10", "starting_structure": "a calculated one from the Alexandria database"}, "ground_state": {"method": "r²SCAN+rVV10", "program": "dft", "energy_above_hull_meV_per_atom": 79, "band_gap_eV": 2.17, "magnetic_order": "none"}, "notes_on_the_results": {"notes": ["The gap with spin–orbit coupling is HSE06's, less the 0.03 eV that the coupling takes from the gap in r²SCAN on this structure."]}, "run_times": {"this_property": ["HSE06 single point with band energies (8 atoms, 100 k-points, bands at 6 k-points): 14 s on 16 vCPUs (AMD EPYC).", "r²SCAN single point, 2 runs (8 atoms): 7 s (96 k-points) and 13 s (378 k-points) on 4 vCPUs (AMD EPYC).", "r²SCAN single point with band energies, 2 runs (8 atoms, 96 k-points): 6 s (bands at 16 k-points) and 11 s (bands at 151 k-points) on 4 vCPUs (AMD EPYC).", "r²SCAN+SOC single point with band energies (8 atoms, 96 k-points, with a search for the band edges over many further k-points): 9 s on 16 vCPUs (AMD EPYC).", "Together these used 8.6 vCPU-minutes.", "Of these, the runs added for a study of the band edges with spin–orbit coupling (methods run: r²SCAN, r²SCAN+SOC) used 4.9 vCPU-minutes.", "A calculation may also rest on runs that weren't added for it."]}}